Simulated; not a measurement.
{"formula": "MnFeCo2", "space_group": "P4/mmm", "property": "plasma frequency and Fermi velocity", "method": {"name": "r²SCAN", "program": "The DFT code and BoltzTraP2 26.3.1", "known_error": "In our tests on 28 metals, its plasma frequencies missed the measured ones by 13% in the median and were mostly too high, most of all in the magnets Fe and FeSn, at 1.7 and 2.6 times the measured."}, "notes": ["BoltzTraP2 interpolated the bands from 369 irreducible k-points. The sums over the Fermi surface are at 300 K, without spin–orbit coupling. The plasma frequency is Drude's, unscreened. All electrons are taken to have one mean free path λ, which isn't calculated. Correlations that make electrons heavier are left out.", "These are the figures of the magnetic order that is given, and can change much with that order.", "The remaining notes are on the crystal's structure and ground state.", "r²SCAN puts the magnetic metals Cr, Fe and Co too low in energy beside many of their compounds, so one that has been made can seem unstable, most of all where that element is among its competing phases.", "r²SCAN can give a metal moments that are too large, or that the real one lacks, and can choose the wrong order."], "values": {"plasma_frequency_eV": 4.3, "rms_fermi_velocity_1e5_m_per_s": 4.14, "resistivity_times_mean_free_path_1e-16_ohm_m2": 14.3, "lowest_plasma_frequency_eV": 4.28, "highest_plasma_frequency_eV": 4.35, "resistivity_times_mean_free_path_along_best_axis_1e-16_ohm_m2": 14.1, "resistivity_times_mean_free_path_along_worst_axis_1e-16_ohm_m2": 15.0, "spin_polarisation_of_current_percent": 76}, "structure": {"cell": {"a": 2.845, "c": 5.706}, "sites": [["Mn", "1a", 0, 0, 0], ["Fe", "1b", 0, 0, 0.5], ["Co", "2h", 0.5, 0.5, 0.2588]], "relaxed_in": "r²SCAN", "starting_structure": "a guess, made by putting other elements into another crystal's structure, and relaxing or resizing it with learned potentials"}, "ground_state": {"method": "r²SCAN", "program": "dft", "energy_above_hull_meV_per_atom": 19, "magnetic_order": "ferromagnetic"}, "notes_on_the_results": {"notes": ["The plasma frequency is 4.28 eV in the ab plane and 4.35 along c, with a root mean square of 4.30.", "The resistivity times λ is 14.1 × 10⁻¹⁶ Ω m² in the ab plane and 15.0 along c, with a harmonic mean of 14.3.", "The mean plasma frequency is 4.03 eV for the majority spin and 1.49 eV for the minority spin, which add in squares. In these sums the two spins have 0.18 and 0.30 states per eV and atom, with root-mean-square velocities of 6.40 and 1.81 × 10⁵ m/s. With one relaxation time, the current's spin polarisation is 76%, in favour of the majority spin."]}, "run_times": {"this_property": ["r²SCAN single point with band energies (4 atoms, 4,536 k-points, bands at 160 k-points, spin-polarised): 16 s on 4 vCPUs (AMD EPYC).", "r²SCAN single point with band energies, 2 runs (4 atoms, 4,536 k-points, spin-polarised): 12 s (bands at 320 k-points) and 13 s (bands at 369 k-points) on 16 vCPUs (AMD EPYC).", "BoltzTraP2, band interpolation and Boltzmann transport, 2 runs (4 atoms, 12 bands): 17 s (369 irreducible k-points) and 20 s (160 irreducible k-points) on 4 vCPUs (Intel Xeon).", "Together these used 10 vCPU-minutes."]}}